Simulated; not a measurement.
{"formula": "RbKCeCl6", "space_group": "P-31c", "property": "electric field gradients and quadrupole couplings", "method": {"name": "r²SCAN+rVV10", "program": "dft", "known_error": "In our tests on 74 crystals, 83 quadrupole couplings of various elements lay typically 10% from the measured ones, and within 25% four times in five, though small ones can be far off."}, "notes": ["The gradients are for atoms at rest. Vzz is the tensor's principal value of largest size. A coupling is the size of eQVzz/h, for the isotope's tabulated quadrupole moment Q (Stone, IAEA, INDC(NDS)-0833, 2021).", "Spin–orbit coupling is left out, which can move the gradients at and beside Ce. In our tests it moved some heavy elements' by next to nothing, and Bi's in Bi₂Se₃ by over half.", "The remaining notes are on the crystal's structure and ground state.", "The gap of a halide in r²SCAN+rVV10 is typically 25 to 35% too narrow, by our tests."], "structure": {"cell": {"a": 7.702, "c": 12.206}, "sites": [["Rb", "2b", 0, 0, 0], ["K", "2c", "1/3", "2/3", 0.25], ["Ce", "2d", "2/3", "1/3", 0.25], ["Cl", "12i", 0.0469, 0.3905, 0.6282]], "relaxed_in": "r²SCAN+rVV10", "starting_structure": "a calculated one from the Alexandria database"}, "values": {"sites": {"Rb": {"Vzz_1e21_V_per_m2": 2.21, "asymmetry": 0.0, "isotope": "87Rb", "quadrupole_coupling_size_MHz": 7.13, "highest_NQR_line_MHz": 3.57}, "K": {"Vzz_1e21_V_per_m2": 0.86, "asymmetry": 0.0, "isotope": "39K", "quadrupole_coupling_size_MHz": 1.25, "highest_NQR_line_MHz": 0.626}, "Ce": {"Vzz_1e21_V_per_m2": 2.19, "asymmetry": 0.0}, "Cl": {"Vzz_1e21_V_per_m2": 3.92, "asymmetry": 0.26, "Vzz_axis": "towards a neighbouring Ce", "isotope": "35Cl", "quadrupole_coupling_size_MHz": 7.74, "highest_NQR_line_MHz": 3.91}}}, "ground_state": {"method": "r²SCAN+rVV10", "program": "dft", "energy_above_hull_meV_per_atom": 40, "magnetic_order": "none"}, "notes_on_the_results": {"notes": ["By Löwdin's projections, Cl's p orbital along the axis of Vzz holds 1.75 electrons, and the two across it 1.87 each on average. These counts move charge from anions to cations, so they compare only between sites with like neighbours, and to about 0.03 electron. In our tests an imbalance of under 0.2 electron followed the gradient poorly."]}, "run_times": {"this_property": ["r²SCAN+rVV10 single point with electric field gradients (18 atoms, 75 k-points): 27 s on 16 vCPUs (Intel Xeon).", "r²SCAN+rVV10 single point (18 atoms, 75 k-points): 31 s on 16 vCPUs (Intel Xeon).", "Together these used 15 vCPU-minutes."]}}